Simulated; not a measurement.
{"formula": "FeCo6Al5", "space_group": "Cmmm", "property": "pair of antisites", "of": {"defect": "Al and Fe on each other's sites", "charge": 0}, "method": {"name": "r²SCAN supercell, relaxed in a fixed cell", "program": "dft", "known_error": "It wasn't checked against measurement; in our tests larger cells changed it by up to 0.52 eV, and may change it by more where the two atoms aren't neighbours or leave their sites."}, "notes": ["Two nearby atoms of unlike elements, from among Al, Co and Fe, were exchanged in an antiferromagnetic supercell of 72 atoms that repeats every 8.6 Å, and all atoms were relaxed in the fixed cell.", "An element's sites are numbered in the order in which the structure lists them.", "The remaining notes are on the crystal's structure and ground state.", "r²SCAN puts the magnetic metals Cr, Fe and Co too low in energy beside many of their compounds, so one that has been made can seem unstable, most of all where that element is among its competing phases.", "r²SCAN can give a metal moments that are too large, or that the real one lacks, and can choose the wrong order."], "caution": "Some of these results are doubtful; see the notes after them.", "values": {"energy_to_exchange_two_nearby_atoms_eV": -0.03}, "structure": {"cell": {"a": 4.038, "b": 12.133, "c": 5.589}, "sites": [["Fe", "2a", 0, 0, 0], ["Co", "4l", 0, 0.5, 0.2484], ["Co", "8n", 0, 0.1655, 0.2492], ["Al", "2d", 0, 0, 0.5], ["Al", "4i", 0, 0.3335, 0], ["Al", "4j", 0, 0.3322, 0.5]], "relaxed_in": "r²SCAN", "starting_structure": "a calculated one from the Alexandria database"}, "ground_state": {"method": "r²SCAN", "program": "dft", "energy_above_hull_meV_per_atom": 31, "magnetic_order": "antiferromagnetic"}, "notes_on_the_results": {"notes": ["The cheapest pair is Al2–Fe (2.86 Å), whose exchange takes −0.03 eV. Since that is below zero, the crystal is lower with some atoms exchanged than in this order.", "The mean distance to the atoms that were nearest to each site goes from 2.46 to 2.44 Å with Fe on Al2's site (8 Co) and from 2.45 to 2.46 Å with Al on Fe's site (8 Co).", "The exchanged atoms' moments: Fe +3.0 μB, against +3.0 on its own site. Each is counted in a sphere whose size follows the atom's shortest bond, so part of a change can come from that. It has a net moment of 0.07 μB.", "A learned potential (PET-OMat) gave DFT its first guesses, and found no other low minimum by pushing the atoms around this pair, leaving aside any in which it goes back. Also relaxed: Al1–Fe (2.79 Å), 0.27 eV higher; Al3–Fe (4.00 Å), 0.33 eV higher; Co1–Fe (2.45 Å), 1.22 eV higher; Co2–Fe (2.44 Å), 1.33 eV higher. That comparison is only on the relaxation's coarser k-points. Further pairs were relaxed only with that potential, which puts Al3–Co1 (2.47 Å), Al2–Co1 (2.45 Å), Al1–Co1 (2.46 Å) and 4 more higher, though it can misrank them."]}, "run_times": {"this_property": ["The learned potential PET-OMat, relaxations of a supercell with an antisite pair (72 atoms, 12 defect positions): 19 s on 16 vCPUs (Intel Xeon).", "r²SCAN relaxation in a fixed cell, 8 runs (72 atoms, 32 k-points, spin-polarised): from 99 s (4 steps) to 5.1 min (5 steps) on 16 vCPUs (AMD EPYC), summing to 23 min.", "r²SCAN single point, 8 runs (72 atoms, spin-polarised): from 2.3 min to 10 min (both of those: 32 k-points) on 16 vCPUs (AMD EPYC), summing to 37 min.", "r²SCAN single point, 2 runs (24 atoms, spin-polarised): 32 s (96 k-points) and 4.1 min (576 k-points) on 4 vCPUs.", "Together these used 16 vCPU-hours.", "Its runs, timed or not, include those on the perfect crystal."]}}